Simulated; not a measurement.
{"formula": "Sr2MnRh2", "space_group": "Immm", "property": "magnetic ground state among collinear orders", "method": {"name": "r²SCAN", "program": "dft", "known_error": "On metals of V to Ni other than oxides and halides in our tests, it told rightly whether a magnet has a net moment or is an antiferromagnet in 82 of 96, made strong magnets' net moments 14% too large on average, and gave moments to 13 of 22 that have no magnetic order. Its competing phases and elements may have used any of our builds. Put on one zero, their energies agreed within 0.13 meV per atom in nine of ten, but about one magnetic run in fifty ended in another state."}, "notes": ["The moments are spins alone, and a site's is that within a sphere whose radius is about 0.4 of its atom's shortest bond.", "Plain r²SCAN's moments in the antiferromagnetic metals that we tested were about right where the measured ones are large, but 1 to 2 μB too high where those are about 2 μB or less. Plain r²SCAN also gives moments, small or large, to many metals that have no magnetic order."], "caution": "Some of these results are doubtful; see the notes after them.", "values": {"magnetic_order": "antiferromagnetic", "kind_of_order_is_decided_in_this_method": true, "net_moment_μB_per_formula_unit": 0.0, "site_moments_μB": {"Mn": [3.95, -3.95]}, "list_of_orders": [{"order": "the ground state's order (spins opposed in all of the Mn–Mn pairs at 4.17 Å, all at 5.88 Å and half at 5.94 Å)", "energy_meV_per_magnetic_atom": -47}, {"order": "spins opposed in all of the Mn–Mn pairs at 4.17 Å, none at 5.88 Å and half at 5.94 Å", "energy_meV_per_magnetic_atom": -38}, {"order": "spins opposed in none of the Mn–Mn pairs at 4.17 Å, all at 5.88 Å and half at 5.94 Å", "energy_meV_per_magnetic_atom": -5.5}, {"order": "spins opposed in none of the Mn–Mn pairs at 4.17 Å, none at 5.88 Å and all at 5.94 Å", "energy_meV_per_magnetic_atom": -1.7}, {"order": "parallel spins", "energy_meV_per_magnetic_atom": 0}]}, "structure": {"cell": {"a": 4.163, "b": 5.882, "c": 9.441}, "sites": [["Sr", "4i", 0, 0, 0.3026], ["Mn", "2b", 0, 0.5, 0.5], ["Rh", "4g", 0, 0.2534, 0]], "relaxed_in": "r²SCAN", "starting_structure": "a calculated one from the Alexandria database"}, "ground_state": {"method": "r²SCAN", "program": "dft", "energy_above_hull_meV_per_atom": 12}, "notes_on_the_results": {"notes": ["By their coarse meshes of k-points, the list's energies can be several meV off.", "Spins are opposed in all of the Mn–Mn pairs at 4.16 Å and in all at 5.88 Å. The spins form alternating (110) layers, 3.4 Å apart.", "This is the lowest state found from five collinear starts. The list's distances and energies, per Mn, are from rougher runs with fewer k-points, on the structure relaxed from parallel spins. With the two compared states relaxed and with the full k-points, this state lies 52 meV per Mn below parallel spins."]}}